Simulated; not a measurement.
{"formula": "TaOBrCl2", "space_group": "C2/m", "property": "spin–orbit splittings at the band edges", "method": {"name": "r²SCAN with spin–orbit coupling", "program": "dft", "known_error": "In our tests on 11 semiconductors with no atom heavier than tellurium, r²SCAN's split-off energies were typically 5% under the measured ones (in Carrier and Wei, arXiv:cond-mat/0403409), while its gaps are usually too narrow, and its spin splittings have had only one test against measurement (Sakano et al., arXiv:1205.3005)."}, "notes": ["The bands, and so the gap, were made self-consistent with spin–orbit coupling, with no atom moved.", "The crystal has an inversion, which with time reversal keeps every level twofold, so no band's spins are split.", "Coordinates of k are in the reciprocal axes of the conventional cell.", "The remaining notes are on the crystal's structure and ground state.", "The gap of a halide in r²SCAN+rVV10 is typically 25 to 35% too narrow, by our tests."], "structure": {"cell": {"a": 12.675, "b": 3.799, "c": 10.982, "beta": 116.68}, "sites": [["Ta", "4i", 0.1173, 0, 0.1906], ["O", "4i", 0.3974, 0, 0.8299], ["Br", "4i", 0.0976, 0, 0.4004], ["Cl", "4i", 0.106, 0, 0.9529], ["Cl", "4i", 0.3176, 0, 0.2779]], "relaxed_in": "r²SCAN+rVV10", "starting_structure": "a calculated one from the Open Quantum Materials Database"}, "values": {"r²SCAN_gap_without_the_coupling_eV": 3.05, "r²SCAN_gap_with_the_coupling_eV": 2.96, "valence_top_at": "zone-boundary point k = (1, 0, 0)", "conduction_bottom_at": "Γ", "valence_spin_splitting_meV": 0, "valence_spin_splitting_coefficient_α_eV_Å": 0, "conduction_spin_splitting_meV": 0, "conduction_spin_splitting_coefficient_α_eV_Å": 0}, "ground_state": {"method": "r²SCAN+rVV10", "program": "dft", "energy_above_hull_meV_per_atom": 0, "magnetic_order": "none"}, "notes_on_the_results": {"notes": ["Without the coupling, the valence edge at the zone-boundary point k = (1, 0, 0) has three levels within 320 meV. With it, the second pair of levels there lies 269 meV lower than the first, and the third 418 meV lower. The closest fit to one threefold level has a split-off energy of 190 meV. That doesn't count as a value, since levels so far apart may be unrelated, and fit by chance.", "Without the coupling, the conduction edge isn't a threefold level that lies clear of the other bands, so it gets no split-off energy."]}, "run_times": {"this_property": ["r²SCAN single point, 2 runs (10 atoms): 11 s (36 k-points) and 11 s (180 k-points) on 4 vCPUs (Intel Xeon).", "r²SCAN single point with band energies (10 atoms, 36 k-points, bands at 98 k-points): 8 s on 16 vCPUs (Intel Xeon).", "r²SCAN single point with band energies (10 atoms, 36 k-points, bands at 29 k-points): 10 s on 4 vCPUs (Intel Xeon).", "r²SCAN+SOC single point with band energies (10 atoms, 36 k-points, with a search for the band edges over many further k-points): 16 s on 16 vCPUs (Intel Xeon).", "Together these used 8.5 vCPU-minutes."]}}